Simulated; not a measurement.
{"formula": "CdSnSbAs", "space_group": "I2_12_12_1", "property": "optical response and colour of a metal", "method": {"name": "r²SCAN+rVV10", "program": "dft", "known_error": "In our tests on 21 metals, its reflectance near 633 nm missed the measured one by 4 percentage points in the median, but by 19 to 28 in copper, TiN and AuAl₂, and in an earlier test by 38 in VN."}, "notes": ["The spectrum is that of independent particles, without local fields or spin–orbit coupling. The free electrons' damping isn't calculated, but taken as 0.1 eV. The transitions between bands are smeared by 0.1 eV, and their lifetimes, which would smooth peaks and dips, are left out.", "A reflectance is a flat surface's at normal incidence, and the colour is that of its mirror reflection in daylight. They and ε are means over polarisations. The film is free-standing and has that mean ε, and the sunlight is AM1.5G. The sphere is far smaller than the wavelength, and a value for a range is a mean over photon energy. The dip is the lowest clear local minimum from 390 to 750 nm, and its place is only rough."], "caution": "Some of these results are doubtful; see the notes after them.", "values": {"unscreened_plasma_energy_of_free_electrons_eV": null, "polarisation_of_plasmon_and_onset": "none, as they are those of the mean ε", "lowest_plasmon_eV": null, "interband_onset_eV": null, "reflectance_percent": {"450 nm": 38, "550 nm": 36, "633 nm": 39, "650 nm": 39}, "permittivity_at_633_nm": {"ε1": 9.8, "ε2": 11}, "dip_in_reflectance": {"wavelength_nm": 550, "reflectance_percent": 36}, "interband_ε2": {"0.5 eV": 3.4, "0.75 eV": 3.6, "1 eV": 4.3, "1.25 eV": 7.2, "1.5 eV": 14, "2 eV": 11, "3 eV": 13, "5 eV": 9.9}, "colour_CIELAB": {"L*": 67, "a*": 3, "b*": -2, "C*": 4}, "sunlight_absorbed_by_an_opaque_piece_percent": 60, "daylight_through_a_10_nm_film_percent": 39, "width_of_hyperbolic_range_eV": 0.0, "absorption_of_a_small_sphere_in_water_um2_per_um3": {"400 to 700 nm": 9.0, "700 to 1350 nm": 2.8}, "mean_interband_ε2_from_800_to_2500_nm": 6.3}, "structure": {"cell": {"a": 6.282, "b": 6.355, "c": 12.459}, "sites": [["Cd", "4c", 0, 0.25, 0.1119], ["Sn", "4c", 0, 0.25, 0.619], ["Sb", "4a", 0.758, 0, 0.25], ["As", "4b", 0.25, 0.9909, 0]], "relaxed_in": "r²SCAN+rVV10", "starting_structure": "a calculated one from the Open Quantum Materials Database"}, "ground_state": {"method": "r²SCAN+rVV10", "program": "dft", "energy_above_hull_meV_per_atom": 21, "magnetic_order": "none"}, "notes_on_the_results": {"notes": ["In this method it is a semimetal, whose few free carriers depend on how the Fermi level is smeared. Their plasma energy comes out about 0.2 eV, which is too rough to count as a value, and the plasmon gets none either.", "Up to 8 eV, the mean ε₂ of the transitions between bands has local peaks of 14 at 1.6 eV and 17 at 4.0 eV. It is already over 1 at 0.3 eV, the lowest energy that is looked at, so no onset is given.", "The absorption of a small sphere of it in water has no strong, clear peak between 0.5 and 5 eV, but rises to 54 μm² per μm³ by 5 eV. The sphere's plasmon needs ε₁ near −3.5 and a small ε₂.", "From 3.84 eV to 4.25 eV, ε₁ is negative for one polarisation and positive for another. But to count as hyperbolic it has to be larger in size than ε₂ in both, and no such range is 0.05 eV wide. Within that stretch it comes nearest at 4.00 eV, where ε is 4.1 + 19i along a, 3.0 + 17i along b and −1.8 + 13i along c.", "The remaining notes are on the crystal's structure and ground state.", "The ground state's bands, in r²SCAN+rVV10, touch or overlap only slightly, and that functional can close a real gap."]}, "run_times": {"this_property": ["r²SCAN+rVV10 single point with independent-particle optics (8 atoms, 245 k-points, 67 empty bands): 31 min on 4 vCPUs (AMD EPYC)."]}}